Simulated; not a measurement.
{"formula": "NH4V(NH3)O(PO4)", "space_group": "P2_1", "property": "lattice thermal conductivity", "of": {"temperature_K": 300}, "method": {"name": "the phonons' Boltzmann equation with three-phonon, four-phonon and isotope scattering but none by spins, and wave-like tunnelling between branches, on forces from r²SCAN+U+rVV10", "program": "The DFT code, phono3py 4.13 and FourPhonon 1.3, with our own scripts for the force constants", "known_error": "In our tests near 300 K, some in PBEsol, crystals that were too anharmonic for this method or had imaginary modes came out at 0.3 to 4 times the measured value."}, "notes": ["The forces are those of the ferromagnetic state that was calculated, at 0 K. Heat that the spins carry is left out, and so is their scattering of phonons. That scattering would lower the lattice's part, above all where the spins are disordered. In our test at 300 K, MnF₂, MnO and MnTe, and NiO and Fe₂O₃ with a U, came out at 0.7 to 1.4 times their measured conductivities, but Cr₂O₃ at 3.4 times.", "An element's sites are numbered in the order in which the structure lists them.", "Wavevectors q are in the reciprocal axes of the conventional cell.", "The remaining notes are on the crystal's structure and ground state.", "r²SCAN+U+rVV10 can choose the wrong magnetic order, or give one to a crystal that really has none.", "A U can give moments to a compound with one d electron that really has none, as it does the metal SrVO₃, and VO₂, whose ions really pair."], "caution": "Some of these results are doubtful; see the notes after them.", "structure": {"cell": {"a": 6.727, "b": 4.869, "c": 8.317, "beta": 90.19}, "sites": [["V", "2a", 0.1472, 0, 0.3364], ["P", "2a", 0.1293, 0.0453, 0.7242], ["O", "2a", 0.0323, 0.7182, 0.1894], ["O", "2a", 0.0782, 0.7394, 0.7258], ["O", "2a", 0.1214, 0.1679, 0.5499], ["O", "2a", 0.3282, 0.1426, 0.245], ["O", "2a", 0.3334, 0.0849, 0.7991], ["N", "2a", 0.3333, 0.5652, 0.9837], ["N", "2a", 0.3351, 0.6898, 0.4396], ["H", "2a", 0.2052, 0.5927, 0.0502], ["H", "2a", 0.2608, 0.5191, 0.4774], ["H", "2a", 0.3479, 0.7272, 0.9057], ["H", "2a", 0.3243, 0.3865, 0.9163], ["H", "2a", 0.437, 0.6328, 0.3546], ["H", "2a", 0.4134, 0.7566, 0.5371], ["H", "2a", 0.4522, 0.5568, 0.0611]], "relaxed_in": "r²SCAN+U+rVV10 (U = 1 eV on V)", "starting_structure": "a measured one from the Crystallography Open Database"}, "values": {"conductivity_W_per_m_K": null}, "ground_state": {"method": "r²SCAN+U+rVV10", "program": "dft", "energy_above_hull_meV_per_atom": 0, "magnetic_order": "ferromagnetic", "kind_of_order_is_decided_in_this_method": false}, "notes_on_the_results": {"notes": ["The conductivity isn't settled, since the calculation gives its phonons a mean width of 24.4% of their frequencies, counting none as over 100%, which is too wide for the method, whose limit is 8%. That width may be the method's error, since the crystal has stiff bonds, with phonons up to 3502 cm⁻¹, and where such bonds swing, as in a molecular ion, this method can overstate four-phonon scattering. Without four-phonon scattering, whose calculated rates are unsure once they are so high, the mean width would be 3.3%. The fitted force constants give no imaginary phonon.", "Much of the heat would pass by tunnelling between modes, which this method overestimates in a crystal of weakly bound layers, chains or molecules. The solution itself came to 1.64 W/(m K), as a mean over directions. That and the figures below may be far off, and count as no values. In our tests, crystals that were too anharmonic mostly came out at 0.4 to 0.9 times their measured conductivities, but CuI at 4 times. The force constants were fitted to the forces in 142 randomly displaced supercells, with Born charges found by perturbation theory with PBEsol+U, on the crystal as relaxed in that, with a U of 2.4 eV on V.", "By direction, the solution came to 1.71 W/(m K) along a, 1.74 along b and 1.46 along c, and its principal values are 1.43, 1.74 and 1.74. The lowest lies 18° from c. The lowest isn't settled, since much of it is tunnelling between modes, which this method overestimates across weakly bound layers or chains. The middle principal value, 1.74, may be too high, since 52% of it is tunnelling between modes, which this method overestimates across weakly bound chains or molecules.", "The heat capacity is 2.34 MJ/(m³ K). In displacements as large as classical thermal motion's, the cubic forces are 16% of the harmonic ones. The strongest bonds set that figure, which says little of a loosely held atom. Over all the modes, most of which carry little heat, the phonons' widths are on average 24.4% of their frequencies, and would be 3.3% without four-phonon scattering. Four-phonon collisions make 36% of the scattering of those that carry the heat.", "Half of the heat is carried by phonons below 48 cm⁻¹, and nine tenths below 135, in a spectrum that reaches 3502 and whose widest gap runs from 1778 to 3109. Half is carried by free paths of over 9.6 nm, in modes that hold 0.59% of the heat capacity. Half is carried by phonons that are faster than 2.5 km/s, and half by those that live longer than 3.4 ps. These medians follow whichever modes still carry the heat, so more scattering can raise them.", "By frequency, in steps of 50 cm⁻¹ from zero, the shares of the heat are 52, 35, 3, 2, 1 and 1%, with 5% above 300. By branch, counted from the lowest at each wavevector, the first 6 carry 29, 33, 20, 5, 2 and 1%, and the other 90 together 11%.", "These are the 8 modes with the largest shares of the heat on this mesh of 175 wavevectors, each with its number of equivalent wavevectors, its frequency, speed and lifetime, and their joint share: branch 2 at q = (1/5, 0, 0), ×2, 34 cm⁻¹, 3.3 km/s, 13 ps, 6.8%; branch 3 at q = (1/5, 0, 0), ×2, 50 cm⁻¹, 4.4 km/s, 5.1 ps, 4.8%; branch 3 at q = (0, 0, 1/5), ×2, 38 cm⁻¹, 4.4 km/s, 6.1 ps, 4.3%; branch 1 at q = (0, 0, 1/5), ×2, 21 cm⁻¹, 2.9 km/s, 12 ps, 3.5%; branch 2 at q = (0, 1/7, 1/5), ×4, 43 cm⁻¹, 3.5 km/s, 3.9 ps, 3.5%; branch 1 at q = (1/5, 0, 0), ×2, 31 cm⁻¹, 2.9 km/s, 7.0 ps, 2.9%; branch 2 at q = (0, 0, 1/5), ×2, 24 cm⁻¹, 3.1 km/s, 8.2 ps, 2.9%; branch 1 at q = (1/5, 1/7, 0), ×4, 39 cm⁻¹, 2.5 km/s, 5.3 ps, 2.6%. The modes nearest Γ also stand for the longer waves that the mesh misses, so their shares, and those of the lowest frequencies, depend on the mesh. The four-phonon rates are sampled at random, so the lifetime and share of a mode that is scattered mostly that way can be far off.", "It would be 37% higher without four-phonon scattering, the same with one isotope of each element, and the same by relaxation times. Tunnelling between modes gives 56% of it, or 0.92 W/(m K), which is left out of the shares of the heat above. Our own correction for the longest sound waves, which phono3py's mesh samples poorly, gives 10% of the conductivity. In grains of 100 nm, whose walls scatter every phonon, it is 1.54 W/(m K), or 94% as much. That includes 0.92 W/(m K) of tunnelling, which was calculated again with the walls' scattering added to the modes' widths. Of the heat in those grains, tunnelling aside, half is carried below 50 cm⁻¹ and nine tenths below 153, and the lowest three branches carry 80%. Tunnelling isn't calculated again for the mean values without four-phonon scattering and with one isotope of each element, but is held at 0.92 W/(m K).", "By the fitted force constants, the lowest optical mode at Γ is 75 cm⁻¹, with 61% of its kinetic energy on O (30% on O4 and 10% on O2), 17% on V and 14% on P; and the lowest mode of the waves that double the cell, at q = (0, 0, 1/2), is 40 cm⁻¹, moving the atoms mostly along b, with 44% of its kinetic energy on O (10% on O4), 28% on V and 17% on P. Under 40 cm⁻¹ the fit can be off by tens of cm⁻¹, and can hide a weak instability. A mode can be low because its atoms are heavy, so these shares needn't show which atom is held most loosely.", "At 300 K its phonons are strongly damped. Heat then also shifts their frequencies, which is left out, and can change the value by a third or more. The widths and the four-phonon share may be too high, and the conductivity too low, since the crystal has stiff bonds, with phonons up to 3502 cm⁻¹, and where such bonds swing, as in a molecular ion, this method can overstate four-phonon scattering. Hydrogen's zero-point motion is large, and its effect on the force constants is left out. In our test, r²SCAN gave LiH 1.5 times its measured conductivity, and NaH 3 times a pressed pellet's.", "A separate calculation of its harmonic spectrum, by frozen waves, found no imaginary mode at its own wavevectors.", "The remaining notes are on the crystal's structure and ground state.", "The magnetic order is undecided, since the lowest states are too close to rank with confidence."]}, "run_times": {"this_property": ["Drawing of randomly displaced supercells: 8 s on 4 vCPUs (AMD EPYC).", "r²SCAN+U+rVV10 single point, 146 runs (spin-polarised): from 9 s (96 atoms, 4 k-points) to 54 s (160 atoms, 2×2×2 k-mesh) on 16 vCPUs, summing to 55 min.", "PBEsol+U single point, 2 runs (32 atoms, 36 k-points, spin-polarised): 25 s each on 4 vCPUs (AMD EPYC).", "PBEsol+U search for the lowest filling of the orbitals (32 atoms, 12 k-points, spin-polarised, light settings): 14 s on 4 vCPUs (AMD EPYC).", "PBEsol+U relaxation, 2 runs (32 atoms, spin-polarised): 25 s (36 k-points, 9 steps) and 33 s (144 k-points, 2 steps) on 16 vCPUs (AMD EPYC).", "PBEsol+U single point with band energies, 3 runs (32 atoms, 144 k-points, spin-polarised): from 24 s (bands at 8 k-points) to 45 s (bands at 87 k-points) on 16 vCPUs (AMD EPYC), summing to 97 s.", "PBEsol+U DFPT permittivity and Born charges with their ground state (32 atoms, 60 k-points, further k-points of its own for the field's response, spin-polarised): 45 s on 16 vCPUs (AMD EPYC).", "phono3py and FourPhonon, phonon Boltzmann transport with three-phonon scattering and randomly sampled four-phonon processes, after a fit of force constants to given forces (32 atoms, 175 three-phonon q-points): 25 min on 32 vCPUs (AMD EPYC).", "Together these used 29 vCPU-hours."]}}